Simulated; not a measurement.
{"series": "On NiCl₂(10-14), one Ni atom takes one CH₃COO after another", "what_changes": "their number", "about": "These values are gathered from the members' own records, and the series may have further members that aren't given here. A pair of members is compared in the methods that have both. The methods disagree on it if two put it in opposite orders, each by more than any stated margin, and it's otherwise too close to tell if one is within that margin. Signs are counted likewise. A percentage is null where the mean size is within the margin. Agreement between methods doesn't show that they're right.", "quantities": [{"quantity": "the energy to take up the last ligand from its acid, in eV", "methods_and_checks": ["A model of a step in thermal atomic layer etching. Materials and reagents are varied systematically, so this pair needn't be a known or workable etch. Each value is the energy of its equation's right side less the left, so a large positive one is a very unfavourable step. What isn't in square brackets is a gas. Each gas is the one written molecule, though some would condense or form dimers, as those of Al and Ga do strongly. Plane-wave PAW DFT, with no zero-point terms. Learned potentials proposed the structures, r²SCAN+rVV10 converged them, and any other method is a single point on those. RPBE has no dispersion term, so can put a state that dispersion binds, as it does a large adsorbed molecule, far too high. This sort missed our check against the temperatures at which chlorosilanes and TiCl₄ begin to etch fluoride powders, which tests only an order. Over 17 cases, the energy of an atom's whole removal from one flat face in r²SCAN+rVV10 put 28 of 38 like pairs (74%) in the measured order, where the mark was 75% and chance gives 50%. Those cases rest on seven slabs, and no other ligand or sort of surface was tested. With two or more ligands on the atom, one search alone can miss a far lower form. "], "members": [{"member": "1", "note": "[surface] + CH₃COOH → [Ni with 1 CH₃COO] + HCl.", "r²SCAN+rVV10": 0.25, "HSE06-D3(BJ)": 0.38, "rev-vdW-DF2": 0.36, "RPBE": 0.63, "ωB97M-V": 0.22}, {"member": "2", "note": "[Ni with 1 CH₃COO] + CH₃COOH → [Ni with 2 CH₃COO] + HCl. Its own record lists a doubt.", "r²SCAN+rVV10": 0.19, "HSE06-D3(BJ)": 0.38, "rev-vdW-DF2": 0.37, "RPBE": 0.94, "ωB97M-V": 0.13}], "agreement": {"margin": 0.03, "all methods but RPBE": {"on_each_member's_sign": {"agree": 2, "disagree": 0}, "on_each_pair's_order": {"agree": 0, "disagree": 0, "too_close_to_tell": 1}}, "all methods": {"on_each_member's_sign": {"agree": 2, "disagree": 0}, "on_each_pair's_order": {"agree": 0, "disagree": 1}}, "HSE06-D3(BJ) against r²SCAN+rVV10": {"on_each_member's_sign": {"agree": 2, "disagree": 0}, "on_each_pair's_order": {"agree": 0, "disagree": 0, "too_close_to_tell": 1}, "mean_difference": 0.16, "mean_absolute_difference_as_percent_of_the_mean_size": 72.7, "mean_absolute_difference_in_changes_between_members_as_percent_of_their_mean_size": 100.0}, "rev-vdW-DF2 against r²SCAN+rVV10": {"on_each_member's_sign": {"agree": 2, "disagree": 0}, "on_each_pair's_order": {"agree": 0, "disagree": 0, "too_close_to_tell": 1}, "mean_difference": 0.145, "mean_absolute_difference_as_percent_of_the_mean_size": 65.9, "mean_absolute_difference_in_changes_between_members_as_percent_of_their_mean_size": 116.7}, "ωB97M-V against r²SCAN+rVV10": {"on_each_member's_sign": {"agree": 2, "disagree": 0}, "on_each_pair's_order": {"agree": 1, "disagree": 0}, "mean_difference": -0.045, "mean_absolute_difference_as_percent_of_the_mean_size": 20.5, "mean_absolute_difference_in_changes_between_members_as_percent_of_their_mean_size": 50.0}, "RPBE against r²SCAN+rVV10": {"on_each_member's_sign": {"agree": 2, "disagree": 0}, "on_each_pair's_order": {"agree": 0, "disagree": 1}, "mean_difference": 0.565, "mean_absolute_difference_as_percent_of_the_mean_size": 256.8, "mean_absolute_difference_in_changes_between_members_as_percent_of_their_mean_size": 616.7}}}, {"quantity": "the energy for the atom to leave with its ligands, in eV", "methods_and_checks": ["A model of a step in thermal atomic layer etching. Materials and reagents are varied systematically, so this pair needn't be a known or workable etch. Each value is the energy of its equation's right side less the left, so a large positive one is a very unfavourable step. What isn't in square brackets is a gas. Each gas is the one written molecule, though some would condense or form dimers, as those of Al and Ga do strongly. Plane-wave PAW DFT, with no zero-point terms. Learned potentials proposed the structures, r²SCAN+rVV10 converged them, and any other method is a single point on those. RPBE has no dispersion term, so can put a state that dispersion binds, as it does a large adsorbed molecule, far too high. This sort missed our check against the temperatures at which chlorosilanes and TiCl₄ begin to etch fluoride powders, which tests only an order. Over 17 cases, the energy of an atom's whole removal from one flat face in r²SCAN+rVV10 put 28 of 38 like pairs (74%) in the measured order, where the mark was 75% and chance gives 50%. Those cases rest on seven slabs, and no other ligand or sort of surface was tested. With two or more ligands on the atom, one search alone can miss a far lower form. "], "members": [{"member": "1", "note": "[Ni with 1 CH₃COO] → [vacancy] + NiCl(CH₃COO).", "r²SCAN+rVV10": 3.31, "HSE06-D3(BJ)": 3.1, "rev-vdW-DF2": 2.71, "RPBE": 1.15, "ωB97M-V": 3.35}, {"member": "2", "note": "[Ni with 2 CH₃COO] → [vacancy] + Ni(CH₃COO)₂. In r²SCAN+rVV10 another spin of Ni(CH₃COO)₂ lies within 0.3 eV, which the other methods didn't calculate and may prefer. The Ni ion's spin changes, on which methods differ much. Its own record lists a doubt.", "r²SCAN+rVV10": 3.15, "HSE06-D3(BJ)": 2.95, "rev-vdW-DF2": 1.96, "RPBE": 0.19, "ωB97M-V": 3.38}], "agreement": {"margin": 0.03, "all methods but RPBE": {"on_each_member's_sign": {"agree": 2, "disagree": 0}, "on_each_pair's_order": {"agree": 0, "disagree": 0, "too_close_to_tell": 1}}, "all methods": {"on_each_member's_sign": {"agree": 2, "disagree": 0}, "on_each_pair's_order": {"agree": 0, "disagree": 0, "too_close_to_tell": 1}}, "HSE06-D3(BJ) against r²SCAN+rVV10": {"on_each_member's_sign": {"agree": 2, "disagree": 0}, "on_each_pair's_order": {"agree": 1, "disagree": 0}, "mean_difference": -0.205, "mean_absolute_difference_as_percent_of_the_mean_size": 6.3, "mean_absolute_difference_in_changes_between_members_as_percent_of_their_mean_size": 6.3}, "rev-vdW-DF2 against r²SCAN+rVV10": {"on_each_member's_sign": {"agree": 2, "disagree": 0}, "on_each_pair's_order": {"agree": 1, "disagree": 0}, "mean_difference": -0.895, "mean_absolute_difference_as_percent_of_the_mean_size": 27.7, "mean_absolute_difference_in_changes_between_members_as_percent_of_their_mean_size": 368.7}, "ωB97M-V against r²SCAN+rVV10": {"on_each_member's_sign": {"agree": 2, "disagree": 0}, "on_each_pair's_order": {"agree": 0, "disagree": 0, "too_close_to_tell": 1}, "mean_difference": 0.135, "mean_absolute_difference_as_percent_of_the_mean_size": 4.2, "mean_absolute_difference_in_changes_between_members_as_percent_of_their_mean_size": 118.7}, "RPBE against r²SCAN+rVV10": {"on_each_member's_sign": {"agree": 2, "disagree": 0}, "on_each_pair's_order": {"agree": 1, "disagree": 0}, "mean_difference": -2.56, "mean_absolute_difference_as_percent_of_the_mean_size": 79.3, "mean_absolute_difference_in_changes_between_members_as_percent_of_their_mean_size": 500.0}}}, {"quantity": "the energy of the whole removal from this site, in eV", "methods_and_checks": ["A model of a step in thermal atomic layer etching. Materials and reagents are varied systematically, so this pair needn't be a known or workable etch. Each value is the energy of its equation's right side less the left, so a large positive one is a very unfavourable step. What isn't in square brackets is a gas. Each gas is the one written molecule, though some would condense or form dimers, as those of Al and Ga do strongly. Plane-wave PAW DFT, with no zero-point terms. Learned potentials proposed the structures, r²SCAN+rVV10 converged them, and any other method is a single point on those. RPBE has no dispersion term, so can put a state that dispersion binds, as it does a large adsorbed molecule, far too high. This sort missed our check against the temperatures at which chlorosilanes and TiCl₄ begin to etch fluoride powders, which tests only an order. Over 17 cases, the energy of an atom's whole removal from one flat face in r²SCAN+rVV10 put 28 of 38 like pairs (74%) in the measured order, where the mark was 75% and chance gives 50%. Those cases rest on seven slabs, and no other ligand or sort of surface was tested. With two or more ligands on the atom, one search alone can miss a far lower form. "], "members": [{"member": "1", "note": "[surface] + CH₃COOH → [vacancy] + NiCl(CH₃COO) + HCl.", "r²SCAN+rVV10": 3.56, "HSE06-D3(BJ)": 3.48, "rev-vdW-DF2": 3.08, "RPBE": 1.78, "ωB97M-V": 3.57}, {"member": "2", "note": "[surface] + 2 CH₃COOH → [vacancy] + Ni(CH₃COO)₂ + 2 HCl. In r²SCAN+rVV10 another spin of Ni(CH₃COO)₂ lies within 0.3 eV, which the other methods didn't calculate and may prefer. The Ni ion's spin changes, on which methods differ much. Its own record lists a doubt.", "r²SCAN+rVV10": 3.59, "HSE06-D3(BJ)": 3.71, "rev-vdW-DF2": 2.7, "RPBE": 1.76, "ωB97M-V": 3.73}], "agreement": {"margin": 0.03, "all methods but RPBE": {"on_each_member's_sign": {"agree": 2, "disagree": 0}, "on_each_pair's_order": {"agree": 0, "disagree": 1}}, "all methods": {"on_each_member's_sign": {"agree": 2, "disagree": 0}, "on_each_pair's_order": {"agree": 0, "disagree": 1}}, "HSE06-D3(BJ) against r²SCAN+rVV10": {"on_each_member's_sign": {"agree": 2, "disagree": 0}, "on_each_pair's_order": {"agree": 0, "disagree": 0, "too_close_to_tell": 1}, "mean_difference": 0.02, "mean_absolute_difference_as_percent_of_the_mean_size": 2.8, "mean_absolute_difference_in_changes_between_members_as_percent_of_their_mean_size": null}, "rev-vdW-DF2 against r²SCAN+rVV10": {"on_each_member's_sign": {"agree": 2, "disagree": 0}, "on_each_pair's_order": {"agree": 0, "disagree": 0, "too_close_to_tell": 1}, "mean_difference": -0.685, "mean_absolute_difference_as_percent_of_the_mean_size": 19.2, "mean_absolute_difference_in_changes_between_members_as_percent_of_their_mean_size": null}, "ωB97M-V against r²SCAN+rVV10": {"on_each_member's_sign": {"agree": 2, "disagree": 0}, "on_each_pair's_order": {"agree": 0, "disagree": 0, "too_close_to_tell": 1}, "mean_difference": 0.075, "mean_absolute_difference_as_percent_of_the_mean_size": 2.1, "mean_absolute_difference_in_changes_between_members_as_percent_of_their_mean_size": null}, "RPBE against r²SCAN+rVV10": {"on_each_member's_sign": {"agree": 2, "disagree": 0}, "on_each_pair's_order": {"agree": 0, "disagree": 0, "too_close_to_tell": 1}, "mean_difference": -1.8, "mean_absolute_difference_as_percent_of_the_mean_size": 50.5, "mean_absolute_difference_in_changes_between_members_as_percent_of_their_mean_size": null}}}, {"quantity": "the energy of the whole removal from the bulk crystal, in eV", "methods_and_checks": ["A model of a step in thermal atomic layer etching. Materials and reagents are varied systematically, so this pair needn't be a known or workable etch. Each value is the energy of its equation's right side less the left, so a large positive one is a very unfavourable step. What isn't in square brackets is a gas. Each gas is the one written molecule, though some would condense or form dimers, as those of Al and Ga do strongly. Plane-wave PAW DFT, with no zero-point terms. Learned potentials proposed the structures, r²SCAN+rVV10 converged them, and any other method is a single point on those. RPBE has no dispersion term, so can put a state that dispersion binds, as it does a large adsorbed molecule, far too high. This sort missed our check against the temperatures at which chlorosilanes and TiCl₄ begin to etch fluoride powders, which tests only an order. Over 17 cases, the energy of an atom's whole removal from one flat face in r²SCAN+rVV10 put 28 of 38 like pairs (74%) in the measured order, where the mark was 75% and chance gives 50%. Those cases rest on seven slabs, and no other ligand or sort of surface was tested. With two or more ligands on the atom, one search alone can miss a far lower form. "], "members": [{"member": "1", "note": "[Ni's share of the crystal] + CH₃COOH → NiCl(CH₃COO) + HCl.", "r²SCAN+rVV10": 2.75, "HSE06-D3(BJ)": 2.73, "rev-vdW-DF2": 2.36, "RPBE": 1.28, "ωB97M-V": 2.73}, {"member": "2", "note": "[Ni's share of the crystal] + 2 CH₃COOH → Ni(CH₃COO)₂ + 2 HCl. In r²SCAN+rVV10 another spin of Ni(CH₃COO)₂ lies within 0.3 eV, which the other methods didn't calculate and may prefer. The Ni ion's spin changes, on which methods differ much. Its own record lists a doubt.", "r²SCAN+rVV10": 2.78, "HSE06-D3(BJ)": 2.97, "rev-vdW-DF2": 1.98, "RPBE": 1.26, "ωB97M-V": 2.89}], "agreement": {"margin": 0.03, "all methods but RPBE": {"on_each_member's_sign": {"agree": 2, "disagree": 0}, "on_each_pair's_order": {"agree": 0, "disagree": 1}}, "all methods": {"on_each_member's_sign": {"agree": 2, "disagree": 0}, "on_each_pair's_order": {"agree": 0, "disagree": 1}}, "HSE06-D3(BJ) against r²SCAN+rVV10": {"on_each_member's_sign": {"agree": 2, "disagree": 0}, "on_each_pair's_order": {"agree": 0, "disagree": 0, "too_close_to_tell": 1}, "mean_difference": 0.085, "mean_absolute_difference_as_percent_of_the_mean_size": 3.8, "mean_absolute_difference_in_changes_between_members_as_percent_of_their_mean_size": null}, "rev-vdW-DF2 against r²SCAN+rVV10": {"on_each_member's_sign": {"agree": 2, "disagree": 0}, "on_each_pair's_order": {"agree": 0, "disagree": 0, "too_close_to_tell": 1}, "mean_difference": -0.595, "mean_absolute_difference_as_percent_of_the_mean_size": 21.5, "mean_absolute_difference_in_changes_between_members_as_percent_of_their_mean_size": null}, "ωB97M-V against r²SCAN+rVV10": {"on_each_member's_sign": {"agree": 2, "disagree": 0}, "on_each_pair's_order": {"agree": 0, "disagree": 0, "too_close_to_tell": 1}, "mean_difference": 0.045, "mean_absolute_difference_as_percent_of_the_mean_size": 2.4, "mean_absolute_difference_in_changes_between_members_as_percent_of_their_mean_size": null}, "RPBE against r²SCAN+rVV10": {"on_each_member's_sign": {"agree": 2, "disagree": 0}, "on_each_pair's_order": {"agree": 0, "disagree": 0, "too_close_to_tell": 1}, "mean_difference": -1.49, "mean_absolute_difference_as_percent_of_the_mean_size": 54.1, "mean_absolute_difference_in_changes_between_members_as_percent_of_their_mean_size": null}}}]}